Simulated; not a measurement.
{"formula": "Cs2TlScI6", "space_group": "R-3", "property": "Bader charges", "method": {"name": "r²SCAN+rVV10, with Bader's analysis of the density", "program": "our DFT code", "known_error": "In our tests on over 100 crystals, our DFT code's and VASP's mean charges of an element differed by 0.01 e in the median, and by about 0.3 e at most, in perchlorates, where our DFT code's match a calculation with all the electrons."}, "notes": ["A Bader charge is not an oxidation state: in a salt it's usually smaller, and in an alloy it also counts how the atoms share the space.", "Our own script averages the atoms' charges, and gives any maximum of the density on a bond between two like atoms of a non-metal or metalloid to those atoms.", "The values leave out spin–orbit coupling.", "The remaining notes are on the crystal's structure and ground state.", "The gap of a halide in r²SCAN+rVV10 is typically 25 to 35% too narrow, by our tests.", "With spin–orbit coupling a gap in r²SCAN+rVV10 is usually too narrow, so it needn't be nearer the real one than the gap without."], "structure": {"cell": {"a": 8.91, "c": 19.774}, "sites": [["Cs", "6c", 0, 0, 0.246], ["Tl", "3a", 0, 0, 0], ["Sc", "3b", 0, 0, 0.5], ["I", "18f", 0.0372, 0.4493, 0.25]], "relaxed_in": "r²SCAN+rVV10", "starting_structure": "a calculated one from the Open Quantum Materials Database"}, "values": {"mean_charges_e": {"Cs": 0.85, "Tl": 0.59, "Sc": 1.81, "I": -0.68}, "mean_basin_volumes_Å3": {"Cs": 43.5, "Tl": 31.7, "Sc": 11.4, "I": 53.5}}, "ground_state": {"method": "r²SCAN+rVV10", "program": "our DFT code", "energy_above_hull_meV_per_atom": 33, "magnetic_order": "none"}, "run_times": {"this_property": ["Our DFT code, r²SCAN+rVV10 single point with Bader charges (10 atoms, 98 k-points): 37 s on 4 vCPUs (Intel Xeon)."]}}